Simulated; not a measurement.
{"formula": "La2Pt3ZnSn4", "space_group": "P-4m2", "property": "relaxed structure and formation energy", "method": {"name": "r²SCAN", "program": "our DFT code", "known_error": "On alloys and other crystals with few anions or none in our tests, it missed measured formation enthalpies by 0.05 eV per atom and volumes by 1.5% on average. Its competing phases and elements may have used any of our builds. Put on one zero, their energies agreed within 0.13 meV per atom in nine of ten, but about one magnetic run in fifty ended in another state."}, "notes": ["A learned potential took the relaxation's first steps, and DFT finished it. No distortion of lower symmetry was looked for, except any that an order of spins or orbitals brings, so the crystal may be unstable against one.", "The values with spin–orbit coupling rest on a further run, with no atom moved. All the others leave it out. In our tests on six compounds, our DFT code and VASP differed by 0.01 eV per atom on average in the coupling's effect on the formation energy.", "The hull is built from a list of measured and predicted phases of these elements, in the same method. Most of those were relaxed by a learned potential and then loosely by DFT, which in a few left the potential's cell as it was.", "In our tests the cohesive energies of 22 transition metals missed by 0.4 eV per atom on average, and a compound carries its elements' errors in proportion.", "The states at the Fermi level are averaged over about 0.1 eV.", "A label such as Pt1 counts that element's sites, in the structure's order.", "Our list of phases has no other structure of this formula, so none was compared.", "r²SCAN puts grey tin, the reference for Sn, about 0.1 eV per atom too far below white tin, the metal (against the real difference in Mehl et al., arXiv:2010.07168). So a metal's formation energy can be about 0.1 eV too high for each Sn atom, as our fit to measured intermetallics also finds, with a wide scatter. That changes its energy above the hull only where elemental Sn is a competing phase."], "values": {"formation_energy_eV_per_atom": -0.893, "energy_above_hull_meV_per_atom": 25, "cohesive_energy_eV_per_atom": 4.84, "band_gap_eV": 0.0, "states_at_fermi_level_per_eV_per_atom": 0.36, "unenhanced_sommerfeld_coefficient_mJ_per_K2_per_mol_of_atoms": 0.86, "density_g_per_cm3": 10.24, "volume_Å3_per_atom": 22.76, "magnetic_order": "none", "formation_energy_with_spin_orbit_eV_per_atom": -0.876, "band_gap_with_spin_orbit_eV": 0.0, "states_at_fermi_level_with_spin_orbit_per_eV_per_atom": 0.37, "dimensions_of_bonding": 3, "is_polar": false, "nearest_neighbours_Å": {"Pt–Sn": 2.62, "Zn–Sn": 2.7, "La–Sn": 3.45}, "neighbours": {"La": "8 Sn (4 at 3.45 and 4 at 3.61 Å), 6 Pt (2 at 3.50 and 4 at 3.52 Å) and 2 Zn at 3.50 Å [1 more Sn at 4.09 Å]", "Pt1": "4 Sn at 2.70 Å, 4 Zn at 3.23 Å and 4 La at 3.50 Å", "Pt2": "5 Sn (1 at 2.62 and 4 at 2.68 Å) and 4 La at 3.52 Å", "Zn": "4 Sn at 2.70 Å, 4 Pt at 3.23 Å and 4 La at 3.50 Å", "Sn1 and Sn2": "4 Pt at 2.68 Å, 4 Sn at 3.23 Å and 4 La at 3.61 Å [distorted cuboctahedron]", "Sn3": "3 Pt (1 at 2.62 and 2 at 2.70 Å), 2 Zn at 2.70 Å and 4 La at 3.45 Å [1 more La at 4.09 Å]"}, "lowest_mixture_of_other_formulas": [{"formula": "La3Pt4Sn6", "space_group": "P2_1/m", "share_of_atoms": 0.867, "formation_energy_eV_per_atom": -0.992, "structure_is_by_analogy": true}, {"formula": "PtZn3", "space_group": "I4/mmm", "share_of_atoms": 0.133, "formation_energy_eV_per_atom": -0.441, "structure_is_from": "the Materials Project"}], "energy_above_that_mixture_meV_per_atom": 25}, "structure": {"cell": {"a": 4.567, "c": 10.911}, "sites": [["La", "2g", 0, 0.5, 0.2435], ["Pt", "1a", 0, 0, 0], ["Pt", "2g", 0, 0.5, 0.6279], ["Zn", "1b", 0.5, 0.5, 0], ["Sn", "1c", 0.5, 0.5, 0.5], ["Sn", "1d", 0, 0, 0.5], ["Sn", "2g", 0, 0.5, 0.8682]], "relaxed_in": "r²SCAN", "before_relaxation": {"source": "a calculated one from the Alexandria database", "space_group": "P-4m2", "cell": {"a": 4.613, "c": 10.901}, "sites": [["La", "2g", 0, 0.5, 0.2428], ["Pt", "1a", 0, 0, 0], ["Pt", "2g", 0, 0.5, 0.6278], ["Zn", "1b", 0.5, 0.5, 0], ["Sn", "1c", 0.5, 0.5, 0.5], ["Sn", "1d", 0, 0, 0.5], ["Sn", "2g", 0, 0.5, 0.8686]]}}, "notes_on_the_results": {"notes": ["The formation energy is relative to double hcp La, fcc Pt, hcp Zn and grey Sn.", "No lower state came from starting with parallel or opposed spins."]}, "run_times": {"relaxation_and_ground_state": ["The learned potential PET-MAD, first guess at the structure, which DFT may not use (10 atoms): 14 s on 4 vCPUs (AMD EPYC).", "Our DFT code, r²SCAN single point, 9 runs: from 8 s (10 atoms, 144 k-points, light settings) to 36 s (20 atoms, 72 k-points, spin-polarised, light settings) on 4 vCPUs (AMD EPYC), summing to 3.3 min.", "Our DFT code, r²SCAN single point, 2 runs (20 atoms, 72 k-points, spin-polarised, light settings): 20 s each on 16 vCPUs (AMD EPYC).", "Our DFT code, r²SCAN relaxation (10 atoms, 192 k-points, 5 steps): 10 s on 16 vCPUs (AMD EPYC).", "Our DFT code, r²SCAN single point with band energies (10 atoms, 196 k-points, bands at 121 k-points): 8 s on 16 vCPUs (AMD EPYC).", "Our DFT code, r²SCAN single point with density of states (10 atoms, 147 k-points, 1,176-point k-mesh for the density of states): 11 s on 16 vCPUs (AMD EPYC).", "Our DFT code, r²SCAN+SOC single point with density of states (10 atoms, 147 k-points, 1,176-point k-mesh for the density of states): 46 s on 16 vCPUs (AMD EPYC).", "Together these used 45 vCPU-minutes."]}}